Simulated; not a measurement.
{"formula": "C8H10N4NiO6", "space_group": "P2_1/c", "property": "relaxed structure and formation energy", "method": {"name": "r²SCAN+rVV10", "program": "dft", "known_error": "On molecular and organic crystals with hydrogen in our tests, none with a Hubbard U, it put 14 formation energies 0.1 eV per atom below their measured enthalpies, and made volumes 5% too small, on average. Its competing phases and elements may have used any of our builds. Put on one zero, their energies agreed within 0.13 meV per atom in nine of ten, but about one magnetic run in fifty ended in another state."}, "notes": ["The hull is built from a list of measured and predicted phases of these elements, in the same method. Most of those were relaxed by a learned potential and then loosely by DFT, which in a few left the potential's cell as it was.", "In our tests the cohesive energies of 22 transition metals missed by 0.4 eV per atom on average, and a compound carries its elements' errors in proportion.", "The formation energy leaves out zero-point energy, which matters with so much hydrogen, and in our tests those of compounds rich in N–H bonds lay 0.06 to 0.19 eV per atom below their measured enthalpies.", "The cohesive energy is relative to free atoms, and not to free molecules.", "An organic compound can lie far above the hull and still keep, since its bonds change only over high barriers.", "The groups are judged by their atoms' distances, and leave out bonds to metals.", "A label such as C1 counts that element's sites, in the structure's order.", "The formation energy is relative to ferromagnetic fcc Ni, graphite, O₂ molecules, N₂ molecules and H₂ molecules.", "Our list of phases has no other structure of this formula, so none was compared.", "Without a U, the gap in r²SCAN+rVV10 of a compound with moments on an open d shell can be several times too narrow.", "r²SCAN+rVV10 can choose the wrong magnetic order, or give one to a crystal that really has none."], "caution": "Some of these results are doubtful; see the notes after them.", "structure": {"cell": {"a": 5.031, "b": 11.209, "c": 9.095, "beta": 99.14}, "sites": [["Ni", "2a", 0, 0, 0], ["C", "4e", 0.014, 0.2423, 0.9101], ["C", "4e", 0.0689, 0.6383, 0.086], ["C", "4e", 0.2147, 0.1822, 0.833], ["C", "4e", 0.2485, 0.638, 0.9861], ["O", "4e", 0.2482, 0.071, 0.8616], ["O", "4e", 0.2885, 0.0256, 0.1863], ["O", "4e", 0.3411, 0.2402, 0.7495], ["N", "4e", 0.1094, 0.675, 0.4992], ["N", "4e", 0.2667, 0.7508, 0.9378], ["H", "4e", 0.0091, 0.5637, 0.1477], ["H", "4e", 0.3107, 0.1105, 0.214], ["H", "4e", 0.3595, 0.568, 0.9417], ["H", "4e", 0.3812, 0.7238, 0.3605], ["H", "4e", 0.4658, 0.5079, 0.6741]], "relaxed_in": "r²SCAN+rVV10", "before_relaxation": {"source": "a measured one from the Crystallography Open Database", "space_group": "P2_1/c", "cell": {"a": 5.088, "b": 11.286, "c": 9.269, "beta": 97.22}, "sites": [["Ni", "2a", 0, 0, 0], ["C", "4e", 0.0114, 0.2428, 0.9131], ["C", "4e", 0.0734, 0.639, 0.0839], ["C", "4e", 0.2126, 0.1829, 0.8344], ["C", "4e", 0.2525, 0.6383, 0.9839], ["O", "4e", 0.2443, 0.073, 0.8604], ["O", "4e", 0.2845, 0.025, 0.178], ["O", "4e", 0.3387, 0.2422, 0.7525], ["N", "4e", 0.1104, 0.6762, 0.4964], ["N", "4e", 0.2691, 0.7497, 0.9348], ["H", "4e", 0.0194, 0.574, 0.1384], ["H", "4e", 0.306, 0.0936, 0.202], ["H", "4e", 0.3467, 0.5714, 0.9551], ["H", "4e", 0.372, 0.7286, 0.3699], ["H", "4e", 0.428, 0.506, 0.672]]}}, "values": {"formation_energy_eV_per_atom": -0.522, "energy_above_hull_meV_per_atom": 164, "cohesive_energy_eV_per_atom": 4.87, "band_gap_eV": 3.37, "gap_is_direct": false, "least_direct_gap_eV": 3.38, "density_g_per_cm3": 2.08, "volume_Å3_per_atom": 8.73, "magnetic_order": "ferromagnetic", "kind_of_order_is_decided_in_this_method": false, "net_moment_μB_per_formula_unit": 2.0, "covalent_groups_of_non_metals_per_formula_unit": {"C4H3N2O2": 2, "H2O": 2}, "dimensions_of_bonding": 0, "is_polar": false, "nearest_neighbours_Å": {"O–H": 0.99, "N–H": 1.02, "C–H": 1.08, "C–O": 1.25, "N–N": 1.33, "C–N": 1.34, "Ni–N": 2.04}, "neighbours": {"Ni": "2 N at 2.04 Å and 4 O at 2.07 Å [NiN₂O₄ octahedron, angles 80 to 100°]", "C1": "1 N at 1.34 Å and 2 C at 1.40 and 1.48 Å", "C2": "1 H at 1.08 Å and 2 C at 1.38 and 1.40 Å (C–C–C 104°)", "C3": "2 O at 1.25 and 1.28 Å (125° apart) and 1 C at 1.48 Å", "C4": "1 H at 1.08 Å, 1 N at 1.35 Å and 1 C at 1.38 Å (N–C–C 107°)", "O1": "1 C at 1.28 Å and 1 Ni at 2.07 Å (C–O–Ni 115°)", "O2": "2 H at 0.99 Å (109° apart) and 1 Ni at 2.07 Å", "O3": "1 C at 1.25 Å", "N1": "1 N at 1.33 Å, 1 C at 1.34 Å (N–N–C 106°) and 1 Ni at 2.04 Å", "N2": "1 H at 1.02 Å, 1 N at 1.33 Å and 1 C at 1.35 Å (N–N–C 112°)", "H1 and H3": "1 C at 1.08 Å", "H2 and H5": "1 O at 0.99 Å, facing 1 O at 1.68 to 1.71 Å (O–H···O 174 to 176°)", "H4": "1 N at 1.02 Å, facing 1 O at 1.89 Å (N–H···O 149°)"}, "lowest_mixture_of_other_formulas": [{"formula": "NH4CH2O2N", "space_group": "Ibam", "share_of_atoms": 0.569, "formation_energy_eV_per_atom": -0.731, "structure_is_from": "the Materials Project"}, {"formula": "NiCO3", "space_group": "R-3c", "share_of_atoms": 0.172, "formation_energy_eV_per_atom": -1.456, "structure_is_from": "the Materials Project"}, {"formula": "C", "share_of_atoms": 0.172}, {"formula": "C3H6N6", "space_group": "P2_1/c", "share_of_atoms": 0.086, "formation_energy_eV_per_atom": -0.23}], "energy_above_that_mixture_meV_per_atom": 164}, "measured": ["Measured at 100 K: a = 5.088 Å, b = 11.286 Å, c = 9.269 Å and β = 97.22° (Artetxe et al., Inorganic chemistry, 2015; COD 4341640). The relaxed volume is 4.1% smaller. In the measured cell, the relaxed fractional coordinates put every atom but H within 0.08 Å of its measured place, and every H within 0.23 Å. A measured place of H is often rough, above all where it was found with X-rays, which hardly see H and put it too near the atom that it is bonded to."], "notes_on_the_results": {"notes": ["DFT reaches this structure both by itself and after a learned potential has taken the relaxation's first steps. No distortion of lower symmetry was looked for, except any that an order of spins or orbitals brings, so the crystal may be unstable against one.", "Another state ties with parallel spins, which are shown by convention.", "The lowest orders that were compared lie within 1 meV per magnetic atom of each other, so in this method the crystal would order only below about 10 K, if at all, unless other pairs of spins couple more strongly.", "The strongest bonds, judged by their lengths, form separate NiC₈O₆N₄H₁₀ groups, and the shortest contact between those is O–H at 1.68 Å. Between atoms other than H it is O–O at 2.67 Å.", "The magnetic order is undecided, since the lowest states are too close to rank with confidence.", "The band gap is indirect, from the zone-boundary point k = (0.5, 0, 0) to a point near k = (0.5, 0.35, 0). At their nearest, the two edges' k-points lie 0.20 Å⁻¹ apart. Both edges of the gap belong to the majority spin. The least direct gap within one spin lies at the zone-boundary point k = (0.5, 0, 0). Here k is in the reciprocal axes of the conventional cell."]}, "run_times": {"relaxation_and_ground_state": ["The learned potential PET-OMat, first guess at the structure, which DFT may not use (58 atoms): 24 s on 4 vCPUs (AMD EPYC).", "r²SCAN+rVV10 single point, 11 runs: from 10 s (58 atoms, 16 k-points, light settings) to 32 s (116 atoms, 8 k-points, spin-polarised, light settings) on 16 vCPUs (Intel Xeon), summing to 3.6 min.", "r²SCAN+rVV10 relaxation, 6 runs (spin-polarised): from 21 s (58 atoms, 16 k-points, 2 steps) to 1.7 min (58 atoms, 20 k-points, 13 steps) on 16 vCPUs, summing to 4.8 min.", "r²SCAN+rVV10 single point with band energies, 3 runs (58 atoms, 84 k-points, spin-polarised): from 75 s (bands at 37 k-points) to 89 s (bands at 72 k-points) on 16 vCPUs (Intel Xeon), summing to 4.2 min.", "Together these used 3.4 vCPU-hours."]}}